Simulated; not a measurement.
{"formula": "YCoZn", "space_group": "C2/m", "property": "magnetic ground state among collinear orders", "method": {"name": "r²SCAN", "program": "dft", "known_error": "On metals of V to Ni other than oxides and halides in our tests, it told rightly whether a magnet has a net moment or is an antiferromagnet in 82 of 96, made strong magnets' net moments 14% too large on average, and gave moments to 13 of 22 that have no magnetic order. Its competing phases and elements may have used any of our builds. Put on one zero, their energies agreed within 0.13 meV per atom in nine of ten, but about one magnetic run in fifty ended in another state."}, "notes": ["The moments are spins alone, and a site's is that within a sphere whose radius is about 0.4 of its atom's shortest bond.", "The polarisation is averaged over about 0.1 eV.", "Moments that are too large can reverse the polarisation's sign, as they do in iron.", "r²SCAN puts the magnetic metals Cr, Fe and Co too low in energy beside many of their compounds, so one that has been made can seem unstable, most of all where that element is among its competing phases.", "In our tests r²SCAN made most magnetic metals' net moments too large, a few by over half. A weak moment can be several times too large, and even a large one may not be real."], "caution": "Some of these results are doubtful; see the notes after them.", "structure": {"cell": {"a": 9.936, "b": 4.311, "c": 6.924, "beta": 133.22}, "sites": [["Y", "4i", 0.054, 0, 0.3046], ["Co", "4i", 0.3522, 0, 0.2929], ["Zn", "4i", 0.3265, 0, 0.8961]], "relaxed_in": "r²SCAN", "starting_structure": "a calculated one from the Alexandria database"}, "values": {"magnetic_order": "ferromagnetic", "kind_of_order_is_decided_in_this_method": false, "net_moment_μB_per_formula_unit": 0.9, "magnetisation_T": 0.19, "site_moments_μB": {"Y": -0.16, "Co": 1.49, "Zn": -0.03}, "spin_polarisation_at_fermi_level_percent": 4, "list_of_orders": [{"order": "parallel spins", "energy_meV_per_magnetic_atom": 0}, {"order": "spins opposed in none of the Co–Co pairs at 2.31 Å, none at 3.73 Å, all at 5.00 Å and all at 6.43 Å", "energy_meV_per_magnetic_atom": 2.1}, {"order": "spins opposed in none of the Co–Co pairs at 2.31 Å, half at 3.73 Å, half at 5.00 Å and all at 6.43 Å", "energy_meV_per_magnetic_atom": 12.6}, {"order": "spins opposed in none of the Co–Co pairs at 2.31 Å, all at 3.73 Å, none at 5.00 Å and all at 6.43 Å", "energy_meV_per_magnetic_atom": 14.5}, {"order": "spins opposed in all of the Co–Co pairs at 2.31 Å, none at 3.73 Å, all at 5.00 Å and none at 6.43 Å", "energy_meV_per_magnetic_atom": 192}]}, "ground_state": {"method": "r²SCAN", "program": "dft", "energy_above_hull_meV_per_atom": 86}, "notes_on_the_results": {"notes": ["By their coarse meshes of k-points, the list's energies can be several meV off.", "The magnetic order is undecided, since the lowest states are too close to rank with confidence. One of them has opposed spins and no net moment, and the values are for another.", "This is the lowest state found from 19 collinear starts. The list's distances and energies, per Co, are from rougher runs with fewer k-points, on the structure relaxed from parallel spins. With the two compared states relaxed and with the full k-points, the best other state lies 1.0 meV per Co higher. The list leaves out further states, from +40 up."]}}